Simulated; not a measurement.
{"material": "Ni(111) on Zr-ended CaZrO₃(010) (orthorhombic perovskite structure)", "family": "metal films on oxides and halides", "design": {"metal": "Ni(111)", "substrate": "CaZrO3(010):Zr"}, "interface": "Ni(111) on Zr-ended CaZrO₃(010) (orthorhombic perovskite structure)", "metal_structure": "fcc", "model": "A clean film on a clean face, at 0 K. It is strained to a common cell with at least six of its atoms to a layer, and never to a smaller one or a multiple of that, even where the two lattices match, so it usually meets the face at many different sites. The work of adhesion is the work to part them, or twice the metal's surface energy if that is less. The contact angle follows from it by the Young–Dupré equation.", "method": "r²SCAN+rVV10 with PAW at 450 eV, in the DFT code. The learned potential PET-MAD searched for the face's reconstruction and the film's placing, and DFT relaxed the lowest that it found, with the ceramic's lower half held and the film's outer layers rigid. There is no dipole correction. Each material's crystal and surface energy, and an insulator's band edges, were calculated once beforehand, and aren't among this design's timed runs.", "check_against_measurements": {"summary": "The work of adhesion was compared with published wetting, mostly read at second hand (Harding 1970, Ogino 1973, Li 1992, Gladkikh 2015, and others). Nearly all is of liquid drops, whose works were divided by 0.78, the median ratio of the liquids' measured tensions to the calculated surface energies. On 46 pairs, changes were 0.73 J/m² off, against 0.84 for predicting none, but changes of substrate alone were no better than predicting none, and Fe, Co and Ni on silica came out about 1 J/m² too low. So the least change is supported only for a change of metal. A single contact angle, fitted to all pairs, does better, at 0.60. Pairs that reacted in the laboratory were left out, though some are allowed here, such as Ti on MgO. The angle was not scored, and the height and the barrier are unchecked. Three pairs that were found later, on Y₂O₃ and BaTiO₃, were missed by 0.4 to 0.6 J/m², and leave those figures nearly as they are. Only 16 of the listed crystals were compared, so the rest are unchecked, as are films of Sb, Bi and compounds.", "properties": {"work of adhesion": {"bar": "missed, with an error in a change of 0.73 J/m² where at most 0.45 was allowed, and 73% of signs right where 80% were needed", "least_change_taken_as_resolved": "0.8 J/m²"}}, "failed": {"a work of adhesion's change between two substrates": "an error in a change of 0.68 J/m², against a bar of 0.45 and 0.60 for predicting no change"}}, "known_limit": "The work to part is the strained film's, while the metal's surface energy is the unstrained one. The contact angle, the cap on the work of adhesion and any interface energy therefore mix the two, and may be biased where the strain changes the film's area by over 5%, as it does in this cell. The size of that bias wasn't calculated.", "warnings": ["This face's ending names its highest atoms, or an ionic crystal's highest cation, which needn't make up its whole outer plane.", "The pair was screened for reactions by a potential with no spin, which can miss this metal's."], "work_of_adhesion_J_per_m2": 1.63, "work_to_part_J_per_m2": 1.63, "work_to_part_before_sides_relax_J_per_m2": 2.39, "work_to_part_by_PET_MAD_J_per_m2": 1.27, "given_back_as_sides_relax_J_per_m2": {"film": 0.27, "ceramic": 0.5}, "contact_angle_degrees": 110, "metal_surface_energy_J_per_m2": 2.47, "ceramic_surface_energy_mean_of_both_faces_J_per_m2": 1.48, "first_layer_above_highest_ceramic_atom_angstrom": 1.73, "first_layer_to_nearest_ceramic_atom": {"Ni–Ca": {"least_angstrom": 4.14, "mean_angstrom": 4.73, "film_atoms": 20, "film_atoms_near_the_least": 4, "near_means_within_angstrom": 0.35}, "Ni–O": {"least_angstrom": 1.94, "mean_angstrom": 2.62, "film_atoms": 20, "film_atoms_near_the_least": 8, "near_means_within_angstrom": 0.35}, "Ni–Zr": {"least_angstrom": 2.64, "mean_angstrom": 3.05, "film_atoms": 20, "film_atoms_near_the_least": 9, "near_means_within_angstrom": 0.35}}, "in_the_top_angstrom_of_a_cell_of_the_bare_face": "4 O and 2 Zr", "area_angstrom2": 96.1, "film_principal_strains": [-0.0142, -0.0634], "angle_as_laid_between_film_shortest_in_plane_bond_and_face_shortest_repeat_degrees": 14.5, "k_mesh": [3, 2, 1], "electron_barrier_with_HSE06_edges_eV": 2.42, "ceramic_HSE06_gap_on_its_mesh_eV": 5.66, "barrier_range_over_the_middle_atoms_eV": 0.23, "barrier_definition": "The bulk's HSE06 conduction edge, lined up on the electrostatic potential at the slab's middle atoms, less the slab's r²SCAN+rVV10 Fermi level. The range is the span of those atoms' line-ups. That span is between single sites of a thin, relaxed slab, and isn't the mean's error. In 173 test designs the innermost atoms alone moved the mean by at most about 0.25 eV.", "bulk_HSE06_and_r2SCAN_edges_seconds_on_16_CPUs": 69, "crystals": ["CaZrO₃ is indexed in Pnma, with a = 5.755 Å, b = 7.991 Å, c = 5.565 Å, as DFT relaxed it. It started from the Crystallography Open Database's entry 1532747, which PET-MAD relaxed first."], "structure_relaxed_by_PET_MAD": {"cell_angstrom": [[5.565, 5.755, 0.0], [-11.13, 5.755, 0.0], [0.0, 0.0, 33.495]], "elements": ["Ca", "Ca", "Ca", "Ca", "Ca", "Ca", "O", "O", "O", "O", "O", "O", "O", "O", "O", "O", "O", "O", "Zr", "Zr", "Zr", "Zr", "Zr", "Zr", "O", "O", "O", "O", "O", "O", "Ca", "Ca", "Ca", "Ca", "Ca", "Ca", "O", "O", "O", "O", "O", "O", "O", "O", "O", "O", "O", "O", "Zr", "Zr", "Zr", "Zr", "Zr", "Zr", "O", "O", "O", "O", "O", "O", "Ca", "Ca", "Ca", "Ca", "Ca", "Ca", "O", "O", "O", "O", "O", "O", "O", "O", "O", "O", "O", "O", "Zr", "Zr", "Zr", "Zr", "Zr", "Zr", "O", "O", "O", "O", "O", "O", "Ca", "Ca", "Ca", "Ca", "Ca", "Ca", "O", "O", "O", "O", "O", "O", "O", "O", "O", "O", "O", "O", "Zr", "Zr", "Zr", "Zr", "Zr", "Zr", "O", "O", "O", "O", "O", "O", "Ni", "Ni", "Ni", "Ni", "Ni", "Ni", "Ni", "Ni", "Ni", "Ni", "Ni", "Ni", "Ni", "Ni", "Ni", "Ni", "Ni", "Ni", "Ni", "Ni", "Ni", "Ni", "Ni", "Ni", "Ni", "Ni", "Ni", "Ni", "Ni", "Ni", "Ni", "Ni", "Ni", "Ni", "Ni", "Ni", "Ni", "Ni", "Ni", "Ni", "Ni", "Ni", "Ni", "Ni", "Ni", "Ni", "Ni", "Ni", "Ni", "Ni", "Ni", "Ni", "Ni", "Ni", "Ni", "Ni", "Ni", "Ni", "Ni", "Ni", "Ni", "Ni", "Ni", "Ni", "Ni", "Ni", "Ni", "Ni", "Ni", "Ni", "Ni", "Ni", "Ni", "Ni", "Ni", "Ni", "Ni", "Ni", "Ni", "Ni"], "positions_angstrom": [[-2.648, 6.112, 5.663], [-8.213, 6.112, 5.663], [2.917, 6.112, 5.663], [-5.7, 8.99, 5.663], [-0.135, 3.235, 5.663], [-5.7, 3.235, 5.663], [-2.242, 8.337, 5.5], [-7.806, 8.337, 5.5], [-2.242, 2.582, 5.5], [-6.106, 5.46, 5.5], [5.023, 5.46, 5.5], [-0.542, 5.46, 5.5], [-3.823, 10.406, 7.01], [1.742, 4.65, 7.01], [-3.823, 4.65, 7.01], [-4.525, 7.528, 7.01], [1.04, 1.773, 7.01], [1.04, 7.528, 7.01], [-2.801, 8.65, 7.43], [2.763, 2.894, 7.43], [-2.801, 2.894, 7.43], [-5.546, 5.772, 7.43], [-11.111, 5.772, 7.43], [0.019, 5.772, 7.43], [-1.744, 6.832, 7.862], [-7.308, 6.832, 7.862], [-1.744, 1.076, 7.862], [-6.604, 3.954, 7.862], [-6.604, 9.709, 7.862], [-1.039, 3.954, 7.862], [-8.279, 5.451, 9.476], [2.85, 5.451, 9.476], [-2.714, 5.451, 9.476], [-0.068, 8.329, 9.476], [-5.633, 8.329, 9.476], [-0.068, 2.574, 9.476], [-3.382, 8.876, 9.471], [2.183, 3.121, 9.471], [-3.382, 3.121, 9.471], [-4.966, 5.999, 9.471], [-10.53, 5.999, 9.471], [0.599, 5.999, 9.471], [-6.661, 4.028, 11.0], [-6.661, 9.783, 11.0], [-1.097, 4.028, 11.0], [-1.686, 6.906, 11.0], [-7.251, 6.906, 11.0], [-1.686, 1.15, 11.0], [-5.562, 5.753, 11.458], [-5.562, 11.509, 11.458], [0.003, 5.753, 11.458], [-2.786, 8.631, 11.458], [2.779, 2.876, 11.458], [-2.786, 2.876, 11.458], [-4.469, 7.484, 11.929], [1.096, 1.729, 11.929], [1.096, 7.484, 11.929], [-3.878, 10.362, 11.929], [1.687, 4.607, 11.929], [-3.878, 4.607, 11.929], [-2.858, 6.048, 13.477], [-8.408, 6.046, 13.482], [2.71, 6.054, 13.479], [-5.495, 8.931, 13.487], [0.06, 3.178, 13.472], [-5.485, 3.167, 13.479], [-2.191, 8.394, 13.494], [-7.743, 8.384, 13.453], [-2.19, 2.632, 13.469], [-6.149, 5.499, 13.479], [4.969, 5.509, 13.463], [-0.608, 5.518, 13.475], [-3.863, 10.357, 15.048], [1.676, 4.606, 15.011], [-3.88, 4.596, 15.018], [-4.472, 7.489, 15.052], [1.098, 1.717, 14.994], [1.091, 7.473, 15.031], [-2.771, 8.629, 15.492], [2.777, 2.884, 15.442], [-2.775, 2.873, 15.482], [-5.559, 5.744, 15.484], [-0.009, 0.009, 15.46], [-0.016, 5.755, 15.483], [-1.707, 6.892, 15.944], [-7.258, 6.89, 15.864], [-1.705, 1.12, 15.898], [-6.658, 4.021, 15.961], [-6.648, 9.764, 15.849], [-1.077, 4.001, 15.909], [-8.274, 5.487, 17.434], [2.83, 5.466, 17.478], [-2.72, 5.453, 17.531], [-0.052, 8.336, 17.554], [-5.659, 8.353, 17.399], [-0.053, 2.616, 17.532], [-3.426, 8.896, 17.563], [2.203, 3.118, 17.449], [-3.366, 3.103, 17.479], [-4.954, 6.032, 17.507], [-10.531, 5.965, 17.476], [0.572, 5.955, 17.511], [-6.805, 4.171, 18.9], [-6.728, 9.896, 18.844], [-1.212, 4.145, 18.925], [-1.652, 7.017, 18.947], [-7.128, 7.034, 18.789], [-1.621, 1.255, 18.881], [-5.644, 5.742, 19.475], [-11.194, 5.747, 19.43], [-0.03, 5.708, 19.509], [-2.738, 8.618, 19.494], [2.851, 2.835, 19.423], [-2.765, 2.843, 19.486], [-4.52, 7.584, 20.112], [1.085, 1.767, 19.686], [0.973, 7.595, 19.706], [-3.825, 10.533, 20.12], [1.707, 4.591, 19.838], [-3.922, 4.636, 19.748], [1.829, 4.0, 21.692], [1.26, 1.64, 21.583], [0.176, 5.646, 22.099], [-0.374, 3.332, 21.968], [4.648, 6.757, 21.966], [4.091, 4.434, 21.914], [-2.015, 5.03, 21.935], [-2.568, 2.723, 22.064], [2.443, 6.218, 21.973], [-3.738, 6.772, 21.772], [-4.225, 4.459, 21.633], [0.758, 7.882, 21.579], [-5.417, 8.42, 21.687], [-6.006, 6.142, 22.077], [-0.91, 9.617, 21.894], [-1.482, 7.322, 21.946], [-7.638, 7.863, 21.978], [-8.155, 5.562, 21.466], [-3.133, 9.03, 22.098], [-4.796, 10.729, 21.852], [2.816, 4.915, 23.943], [2.228, 2.652, 23.865], [1.147, 6.684, 23.98], [0.597, 4.337, 23.989], [0.038, 2.033, 23.948], [5.06, 5.481, 23.94], [-1.104, 6.072, 24.018], [-1.646, 3.782, 24.003], [3.375, 7.212, 24.019], [-2.751, 7.795, 24.007], [-3.338, 5.519, 23.854], [-3.896, 3.223, 23.905], [-4.431, 9.543, 23.994], [-4.979, 7.241, 23.941], [-5.525, 4.9, 23.971], [-0.523, 8.366, 23.897], [-6.636, 8.934, 23.914], [-7.227, 6.654, 24.021], [-2.192, 10.143, 23.939], [-9.418, 6.113, 23.78], [3.745, 5.942, 25.993], [3.188, 3.64, 25.993], [2.075, 7.669, 25.993], [1.519, 5.367, 25.993], [0.962, 3.064, 25.993], [0.406, 0.762, 25.993], [-0.151, 7.093, 25.993], [-0.707, 4.791, 25.993], [-1.264, 2.489, 25.993], [-1.82, 8.82, 25.993], [-2.377, 6.518, 25.993], [-2.933, 4.216, 25.993], [-3.49, 10.546, 25.993], [-4.046, 8.244, 25.993], [-4.602, 5.942, 25.993], [-5.159, 3.64, 25.993], [-5.715, 9.971, 25.993], [-6.272, 7.669, 25.993], [-6.828, 5.367, 25.993], [-8.498, 7.093, 25.993], [1.89, 4.024, 27.994], [1.333, 1.722, 27.994], [0.22, 5.75, 27.994], [-0.336, 3.448, 27.994], [4.672, 6.901, 27.994], [4.116, 4.599, 27.994], [-2.006, 5.175, 27.994], [-2.562, 2.873, 27.994], [2.446, 6.326, 27.994], [-3.675, 6.901, 27.994], [-4.232, 4.599, 27.994], [0.777, 8.052, 27.994], [-5.344, 8.628, 27.994], [-5.901, 6.326, 27.994], [-0.893, 9.779, 27.994], [-1.449, 7.477, 27.994], [-7.57, 8.052, 27.994], [-8.127, 5.75, 27.994], [-3.118, 9.204, 27.994], [-4.788, 10.93, 27.994]]}, "structure_relaxed_by_DFT": {"cell_angstrom": [[5.565, 5.755, 0.0], [-11.13, 5.755, 0.0], [0.0, 0.0, 33.495]], "elements": ["Ca", "Ca", "Ca", "Ca", "Ca", "Ca", "O", "O", "O", "O", "O", "O", "O", "O", "O", "O", "O", "O", "Zr", "Zr", "Zr", "Zr", "Zr", "Zr", "O", "O", "O", "O", "O", "O", "Ca", "Ca", "Ca", "Ca", "Ca", "Ca", "O", "O", "O", "O", "O", "O", "O", "O", "O", "O", "O", "O", "Zr", "Zr", "Zr", "Zr", "Zr", "Zr", "O", "O", "O", "O", "O", "O", "Ca", "Ca", "Ca", "Ca", "Ca", "Ca", "O", "O", "O", "O", "O", "O", "O", "O", "O", "O", "O", "O", "Zr", "Zr", "Zr", "Zr", "Zr", "Zr", "O", "O", "O", "O", "O", "O", "Ca", "Ca", "Ca", "Ca", "Ca", "Ca", "O", "O", "O", "O", "O", "O", "O", "O", "O", "O", "O", "O", "Zr", "Zr", "Zr", "Zr", "Zr", "Zr", "O", "O", "O", "O", "O", "O", "Ni", "Ni", "Ni", "Ni", "Ni", "Ni", "Ni", "Ni", "Ni", "Ni", "Ni", "Ni", "Ni", "Ni", "Ni", "Ni", "Ni", "Ni", "Ni", "Ni", "Ni", "Ni", "Ni", "Ni", "Ni", "Ni", "Ni", "Ni", "Ni", "Ni", "Ni", "Ni", "Ni", "Ni", "Ni", "Ni", "Ni", "Ni", "Ni", "Ni", "Ni", "Ni", "Ni", "Ni", "Ni", "Ni", "Ni", "Ni", "Ni", "Ni", "Ni", "Ni", "Ni", "Ni", "Ni", "Ni", "Ni", "Ni", "Ni", "Ni", "Ni", "Ni", "Ni", "Ni", "Ni", "Ni", "Ni", "Ni", "Ni", "Ni", "Ni", "Ni", "Ni", "Ni", "Ni", "Ni", "Ni", "Ni", "Ni", "Ni"], "positions_angstrom": [[-2.648, 6.112, 5.663], [-8.213, 6.112, 5.663], [2.917, 6.112, 5.663], [-5.7, 8.99, 5.663], [-0.135, 3.235, 5.663], [-5.7, 3.235, 5.663], [-2.242, 8.337, 5.5], [-7.806, 8.337, 5.5], [-2.242, 2.582, 5.5], [-6.106, 5.46, 5.5], [5.023, 5.46, 5.5], [-0.542, 5.46, 5.5], [-3.823, 10.406, 7.01], [1.742, 4.65, 7.01], [-3.823, 4.65, 7.01], [-4.525, 7.528, 7.01], [1.04, 1.773, 7.01], [1.04, 7.528, 7.01], [-2.801, 8.65, 7.43], [2.763, 2.894, 7.43], [-2.801, 2.894, 7.43], [-5.546, 5.772, 7.43], [-11.111, 5.772, 7.43], [0.019, 5.772, 7.43], [-1.744, 6.832, 7.862], [-7.308, 6.832, 7.862], [-1.744, 1.076, 7.862], [-6.604, 3.954, 7.862], [-6.604, 9.709, 7.862], [-1.039, 3.954, 7.862], [-8.279, 5.451, 9.476], [2.85, 5.451, 9.476], [-2.714, 5.451, 9.476], [-0.068, 8.329, 9.476], [-5.633, 8.329, 9.476], [-0.068, 2.574, 9.476], [-3.382, 8.876, 9.471], [2.183, 3.121, 9.471], [-3.382, 3.121, 9.471], [-4.966, 5.999, 9.471], [-10.53, 5.999, 9.471], [0.599, 5.999, 9.471], [-6.661, 4.028, 11.0], [-6.661, 9.783, 11.0], [-1.097, 4.028, 11.0], [-1.686, 6.906, 11.0], [-7.251, 6.906, 11.0], [-1.686, 1.15, 11.0], [-5.562, 5.753, 11.458], [-5.562, 11.509, 11.458], [0.003, 5.753, 11.458], [-2.786, 8.631, 11.458], [2.779, 2.876, 11.458], [-2.786, 2.876, 11.458], [-4.469, 7.484, 11.929], [1.096, 1.729, 11.929], [1.096, 7.484, 11.929], [-3.878, 10.362, 11.929], [1.687, 4.607, 11.929], [-3.878, 4.607, 11.929], [-2.858, 6.052, 13.458], [-8.408, 6.053, 13.466], [2.708, 6.056, 13.46], [-5.487, 8.935, 13.474], [0.07, 3.182, 13.458], [-5.472, 3.17, 13.463], [-2.179, 8.397, 13.489], [-7.734, 8.389, 13.45], [-2.18, 2.633, 13.467], [-6.149, 5.502, 13.476], [4.969, 5.516, 13.464], [-0.608, 5.524, 13.473], [-3.852, 10.368, 15.036], [1.684, 4.615, 15.0], [-3.866, 4.602, 15.006], [-4.462, 7.498, 15.042], [1.103, 1.726, 14.986], [1.1, 7.481, 15.021], [-2.757, 8.633, 15.468], [2.783, 2.889, 15.425], [-2.764, 2.874, 15.466], [-5.547, 5.747, 15.46], [0.0, 0.012, 15.443], [-0.007, 5.761, 15.464], [-1.687, 6.908, 15.948], [-7.236, 6.905, 15.858], [-1.68, 1.138, 15.916], [-6.656, 4.036, 15.966], [-6.649, 9.778, 15.852], [-1.079, 4.016, 15.911], [-8.241, 5.485, 17.395], [2.85, 5.459, 17.466], [-2.692, 5.445, 17.506], [-0.044, 8.335, 17.54], [-5.654, 8.346, 17.371], [-0.052, 2.611, 17.508], [-3.428, 8.907, 17.538], [2.2, 3.11, 17.432], [-3.363, 3.1, 17.47], [-4.922, 6.024, 17.486], [-10.493, 5.96, 17.463], [0.595, 5.956, 17.491], [-6.799, 4.174, 18.909], [-6.705, 9.884, 18.823], [-1.196, 4.143, 18.908], [-1.639, 7.018, 18.931], [-7.119, 7.027, 18.762], [-1.595, 1.248, 18.883], [-5.606, 5.752, 19.424], [-11.164, 5.741, 19.382], [0.008, 5.701, 19.466], [-2.746, 8.606, 19.432], [2.854, 2.823, 19.379], [-2.765, 2.848, 19.45], [-4.526, 7.592, 20.03], [1.112, 1.746, 19.687], [1.0, 7.581, 19.692], [-3.821, 10.5, 20.163], [1.725, 4.583, 19.793], [-3.906, 4.64, 19.749], [1.805, 4.002, 21.697], [1.24, 1.662, 21.619], [0.146, 5.65, 22.106], [-0.408, 3.348, 21.987], [4.615, 6.773, 22.004], [4.067, 4.451, 21.971], [-2.051, 5.054, 21.985], [-2.607, 2.744, 22.088], [2.406, 6.228, 22.0], [-3.758, 6.801, 21.776], [-4.256, 4.473, 21.667], [0.731, 7.892, 21.587], [-5.434, 8.44, 21.664], [-6.01, 6.156, 22.085], [-0.929, 9.628, 21.943], [-1.504, 7.338, 21.994], [-7.65, 7.895, 22.022], [-8.178, 5.603, 21.585], [-3.164, 9.06, 22.113], [-4.831, 10.763, 21.895], [2.783, 4.919, 23.978], [2.208, 2.642, 23.91], [1.115, 6.671, 23.987], [0.565, 4.329, 24.001], [0.01, 2.037, 23.963], [5.026, 5.48, 23.966], [-1.129, 6.074, 24.049], [-1.673, 3.78, 24.037], [3.342, 7.217, 24.046], [-2.782, 7.801, 24.024], [-3.358, 5.518, 23.894], [-3.916, 3.213, 23.946], [-4.459, 9.529, 24.018], [-5.009, 7.234, 23.96], [-5.553, 4.902, 23.994], [-0.547, 8.368, 23.941], [-6.664, 8.936, 23.954], [-7.252, 6.646, 24.034], [-2.223, 10.131, 23.986], [-9.451, 6.097, 23.852], [3.716, 5.928, 26.032], [3.159, 3.626, 26.032], [2.046, 7.655, 26.032], [1.49, 5.352, 26.032], [0.933, 3.05, 26.032], [0.377, 0.748, 26.032], [-0.18, 7.079, 26.032], [-0.736, 4.777, 26.032], [-1.292, 2.475, 26.032], [-1.849, 8.806, 26.032], [-2.406, 6.504, 26.032], [-2.962, 4.201, 26.032], [-3.518, 10.532, 26.032], [-4.075, 8.23, 26.032], [-4.631, 5.928, 26.032], [-5.188, 3.626, 26.032], [-5.744, 9.957, 26.032], [-6.301, 7.655, 26.032], [-6.857, 5.352, 26.032], [-8.527, 7.079, 26.032], [1.861, 4.01, 28.033], [1.304, 1.708, 28.033], [0.191, 5.736, 28.033], [-0.365, 3.434, 28.033], [4.643, 6.887, 28.033], [4.087, 4.585, 28.033], [-2.034, 5.161, 28.033], [-2.591, 2.859, 28.033], [2.417, 6.312, 28.033], [-3.704, 6.887, 28.033], [-4.26, 4.585, 28.033], [0.748, 8.038, 28.033], [-5.373, 8.614, 28.033], [-5.93, 6.312, 28.033], [-0.922, 9.765, 28.033], [-1.478, 7.463, 28.033], [-7.599, 8.038, 28.033], [-8.156, 5.736, 28.033], [-3.147, 9.189, 28.033], [-4.817, 10.916, 28.033]]}, "notes_on_the_results": {"warnings": ["The ceramic's top, from which the height is taken, is at its highest O, and 0.33 Å above the bare face's. Of the atoms in its outer 1 Å, 2 of 12 O have risen by 0.20 to 0.33 Å and 7 of 12 O have sunk by 0.11 to 0.25 Å. The rest have kept their heights within 0.1 Å."]}, "run_times": ["search of a film's placings with PET-MAD (200 atoms): 334 s on 16 vCPUs (Intel Xeon).", "r²SCAN+rVV10 relaxation of a slab (200 atoms): 977 s on 60 vCPUs (AMD EPYC).", "r²SCAN+rVV10 relaxation of a slab, 4 runs (80 to 120 atoms): 126 to 1,594 s each on 16 vCPUs (AMD EPYC, Intel Xeon).", "r²SCAN+rVV10 levels of a slab (200 atoms): 207 s on 60 vCPUs (AMD EPYC)."]}